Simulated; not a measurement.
{"formula": "La2AlCrO6", "space_group": "C2/m", "property": "relaxed structure and formation energy", "method": {"name": "r²SCAN+U (U = 1 eV on Cr)", "program": "dft", "known_error": "On oxides and halides with a U in our tests, it missed measured formation enthalpies by 0.03 eV per atom and volumes by 1% on average. Its competing phases and elements may have used one too. Put on one zero, their energies agreed within 0.13 meV per atom in nine of ten, but about one magnetic run in fifty ended in another state."}, "notes": ["A learned potential took the relaxation's first steps, and DFT finished it. No distortion of lower symmetry was looked for, except any that an order of spins or orbitals brings, so the crystal may be unstable against one.", "The hull is built from a list of measured and predicted phases of these elements, in the same method. Most of those were relaxed by a learned potential and then loosely by DFT, which in a few left the potential's cell as it was.", "The energies of the metals with a U, and of O₂, F₂ and Cl₂, each have a shift that is fitted to measured formation enthalpies.", "A label such as O1 counts that element's sites, in the structure's order.", "The formation energy is relative to double hcp La, fcc Al, Cr's fitted energy and O₂'s fitted energy.", "Our list of phases has no other structure of this formula, so none was compared.", "Its gap is called direct or indirect in the zone of the magnetic cell, which is twice as large as the crystal's primitive cell and folds its bands.", "In our tests on oxides, the gap in r²SCAN with a U missed measured ones by 0.5 eV on average, and was about as often too wide as too narrow.", "r²SCAN+U can choose the wrong magnetic order, or give one to a crystal that really has none."], "caution": "Some of these results are doubtful; see the notes after them.", "structure": {"cell": {"a": 9.405, "b": 5.421, "c": 5.466, "beta": 125.47}, "sites": [["La", "4i", 0.2501, 0, 0.7532], ["Al", "2a", 0, 0, 0], ["Cr", "2d", 0, 0.5, 0.5], ["O", "4i", 0.2449, 0, 0.304], ["O", "8j", 0.0312, 0.2455, 0.7866]], "relaxed_in": "r²SCAN+U (U = 1 eV on Cr)", "before_relaxation": {"source": "a calculated one from the Alexandria database", "space_group": "P2_1/c", "cell": {"a": 5.506, "b": 5.479, "c": 9.5, "beta": 125.32}, "sites": [["La", "4e", 0.245, 0.0181, 0.7498], ["Al", "2a", 0, 0, 0], ["Cr", "2d", 0.5, 0, 0.5], ["O", "4e", 0.1875, 0.2337, 0.4647], ["O", "4e", 0.2296, 0.7235, 0.4649], ["O", "4e", 0.3102, 0.0074, 0.2441]]}}, "values": {"formation_energy_eV_per_atom": -3.447, "energy_above_hull_meV_per_atom": 5, "band_gap_eV": 3.38, "gap_is_direct": false, "least_direct_gap_eV": 3.48, "density_g_per_cm3": 6.63, "volume_Å3_per_atom": 11.35, "magnetic_order": "antiferromagnetic", "kind_of_order_is_decided_in_this_method": true, "net_moment_μB_per_formula_unit": 0.0, "dimensions_of_bonding": 3, "is_polar": false, "nearest_neighbours_Å": {"Al–O": 1.9, "Cr–O": 1.98, "La–O": 2.43}, "neighbours": {"La": "11 O at 2.43 to 2.90 Å [1 more O at 3.04 Å]", "Al": "6 O at 1.90 Å [AlO₆ octahedron]", "Cr": "6 O at 1.98 Å [CrO₆ octahedron]", "O1": "1 Al at 1.90 Å, 1 Cr at 1.98 Å (Al–O–Cr 161°) and 3 La (1 at 2.43 and 2 at 2.73 Å)", "O2": "1 Al at 1.90 Å, 1 Cr at 1.98 Å (Al–O–Cr 166°) and 4 La (2 at 2.54 to 2.55 and 2 at 2.89 to 2.90 Å)"}, "shortest_distances_of_other_pairs_Å": {"La–Al": 3.32, "La–Cr": 3.32, "La–La": 3.83, "Al–Cr": 3.83}, "lowest_mixture_of_other_formulas": [{"formula": "LaAlO3", "space_group": "R-3c", "share_of_atoms": 0.5, "formation_energy_eV_per_atom": -3.706, "structure_is_from": "the Materials Project"}, {"formula": "LaCrO3", "space_group": "Pnma", "share_of_atoms": 0.5, "formation_energy_eV_per_atom": -3.199, "structure_is_from": "the Materials Project"}], "energy_above_that_mixture_meV_per_atom": 5}, "notes_on_the_results": {"notes": ["The crystal's relaxation began in space group P2_1/c with 20 atoms in the primitive cell, and ended within 0.03 Å of the higher symmetry of space group C2/m.", "Through its 11 O, La shares faces with 4 La, 3 Al and 3 Cr, edges with 2 La, 1 Al and 1 Cr, and corners with 10 La. Through its 6 O, Al shares faces with 6 La, edges with 2 La, and corners with 6 Cr. Through its 6 O, Cr shares faces with 6 La, edges with 2 La, and corners with 6 Al.", "In its magnetic order, a distortion shifts atoms by up to 0.01 Å, which is averaged out in the structure that is given.", "Occupations of the d shells' natural orbitals, out of 1 for each spin, with U = 1 eV on Cr: Cr, majority 0.98 × 3, 0.30 × 2 and minority 0.24 × 2, 0.10 × 3."]}, "run_times": {"relaxation_and_ground_state": ["The learned potential PET-OMat, first guess at the structure, which DFT may not use (20 atoms): 8 s on 4 vCPUs (Intel Xeon).", "r²SCAN+U single point, 6 runs (20 atoms): from 15 s (36 k-points, light settings) to 22 s (36 k-points, spin-polarised) on 4 vCPUs (AMD EPYC), summing to 1.8 min.", "r²SCAN+U single point, 8 runs (spin-polarised): from 7 s (20 atoms, 36 k-points, light settings) to 18 s (20 atoms, 192 k-points) on 16 vCPUs (AMD EPYC), summing to 1.8 min.", "r²SCAN+U relaxation, 6 runs (spin-polarised): from 17 s (20 atoms, 36 k-points, 6 steps) to 51 s (40 atoms, 96 k-points, 2 steps) on 16 vCPUs (AMD EPYC), summing to 3.0 min.", "r²SCAN+U single point with band energies, 2 runs (20 atoms, 192 k-points, spin-polarised): 25 s (bands at 39 k-points) and 38 s (bands at 154 k-points) on 16 vCPUs (AMD EPYC).", "Together these used 1.7 vCPU-hours."]}}